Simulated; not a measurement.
{"formula": "SrMnI4", "space_group": "C2/m", "property": "magnetic ground state among collinear orders", "method": {"name": "r²SCAN+U+rVV10 (U = 1.7 eV on Mn)", "program": "dft", "known_error": "On oxides and halides with a U in our tests, it told rightly whether a magnet has a net moment or is an antiferromagnet in 158 of 184, missed measured ordered moments by 0.3 μB on average, and gave an order to 10 of 11 that really have none. Its competing phases and elements may have used any of our builds. Put on one zero, their energies agreed within 0.13 meV per atom in nine of ten, but about one magnetic run in fifty ended in another state."}, "notes": ["The moments are spins alone, and a site's is that within a sphere whose radius is about 0.4 of its atom's shortest bond.", "A label such as I1 counts that element's sites, in the structure's order.", "The values with spin–orbit coupling rest on a further run, with no atom moved and the spins started along c. All the others leave it out.", "In our tests on five chlorides and bromides, the gap in r²SCAN with a U was up to 1.5 eV too narrow.", "With spin–orbit coupling a gap in r²SCAN+U+rVV10 is usually too narrow, so it needn't be nearer the real one than the gap without."], "caution": "Some of these results are doubtful; see the notes after them.", "structure": {"cell": {"a": 15.754, "b": 4.402, "c": 7.808, "beta": 118.48}, "sites": [["Sr", "2a", 0, 0, 0], ["Mn", "2d", 0, 0.5, 0.5], ["I", "4i", 0.1225, 0, 0.7614], ["I", "4i", 0.3728, 0, 0.6761]], "relaxed_in": "r²SCAN+U+rVV10 (U = 1.7 eV on Mn)", "starting_structure": "a calculated one from the Alexandria database"}, "values": {"magnetic_order": "antiferromagnetic", "kind_of_order_is_decided_in_this_method": true, "net_moment_μB_per_formula_unit": 0.0, "site_moments_μB": {"Mn": [4.65, -4.65], "I1": [0.03, -0.03]}, "with_spin_orbit": {"sizes_of_spin_moments_μB": {"Mn": 4.65}}, "without_it_on_the_same_k_points": {"sizes_of_spin_moments_μB": {"Mn": 4.65}}, "list_of_orders": [{"order": "the ground state's order (spins opposed in none of the Mn–Mn pairs at 4.40 Å, all at 7.81 Å and all at 8.18 Å)", "energy_meV_per_magnetic_atom": -0.7}, {"order": "spins opposed in none of the Mn–Mn pairs at 4.40 Å, none at 7.81 Å and all at 8.18 Å", "energy_meV_per_magnetic_atom": -0.6}, {"order": "spins opposed in none of the Mn–Mn pairs at 4.40 Å, all at 7.81 Å and none at 8.18 Å", "energy_meV_per_magnetic_atom": -0.5}, {"order": "parallel spins", "energy_meV_per_magnetic_atom": 0}, {"order": "spins opposed in all of the Mn–Mn pairs at 4.40 Å, none at 7.81 Å and half at 8.18 Å", "energy_meV_per_magnetic_atom": 0.1}]}, "ground_state": {"method": "r²SCAN+U+rVV10", "program": "dft", "energy_above_hull_meV_per_atom": 43}, "notes_on_the_results": {"notes": ["By their coarse meshes of k-points, the list's energies can be several meV off.", "Spins are parallel out to 4.40 Å, and opposed in all of the Mn–Mn pairs at 7.81 Å and in all at 8.18 Å.", "This is the lowest state found from ten collinear starts. The list's distances and energies, per Mn, are from rougher runs with fewer k-points, on the structure relaxed from parallel spins. With the full k-points, and relaxed only where that promised a gain, this state lies 0.6 meV per Mn below parallel spins. Relaxing this order promised next to no gain, so its structure is the one to which the parallel start relaxed. The list leaves out further states, from +0.3 up."]}}